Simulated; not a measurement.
{"step": "SiN(CH3)2* + H* → HN(CH3)2* + Si*", "face": "NiSi(111)", "about": "Part of a network of reactions for the thermal atomic layer deposition of NiSi on itself. The slab was cut from the crystal at rev-vdW-DF2's lattice (a = 5.156, b = 3.364, c = 5.600 Å), and is 8.2 Å thick, with its lowest 57% of atoms held and Ni and Si outermost. In rev-vdW-DF2 it had the lowest surface energy, by only 1 to 3%, of 39 endings of 9 low-index faces that aren't polar, each in its smallest cell, at chemical potentials midway between those of the film's equilibria with its two neighbouring solids. In rev-vdW-DF2's tests of this slab with Cl, CO and an adatom, a finer k-mesh than the energies' moved an energy of adsorption by up to 0.01 eV (0.8%), a wider cell (where the site was the same) by 0.009 eV (0.7%), and more held layers by 0.03 eV (2.3%), where the percentages are of those energies' mean size.", "method": "Plane-wave PAW DFT in our DFT code. rev-vdW-DF2 made the structures and vibrations, from starts that learned potentials proposed, and r²SCAN+rVV10, optB88-vdW and RPBE are single points on those structures. optB88-vdW is close kin to rev-vdW-DF2, so their agreement shows little, and RPBE has no dispersion, so it binds large fragments too weakly. A star marks what is adsorbed. Each fragment is alone in its cell on a clean face, where a film that grows is crowded and rough. Energies are electronic, with no zero-point energy unless they say so. The slab is Ni42Si48, with its lowest 51 atoms held, in a cell of 1.16 nm² by 25 Å, with a dipole correction. Its k-mesh is 2×2 shifted for structures and 3×3 shifted for energies, which are extrapolated from a Gaussian smearing of 0.2 eV. Each energy had a search for lower electronic states. rev-vdW-DF2's also tested for a magnet, and the other methods have spin only where it found one. Wavenumbers are with the slab held still, so by the reduced mass the stretch of a bond to one of its atoms is too low, by up to about half where that atom is much the lighter. Reactants and products are each at their lowest found, and apart, from runs that aren't among those timed here. Atoms count as bonded within 1.22 times the sum of their covalent radii plus 0.1 Å, and hollows of different stacking aren't told apart.", "search": "The learned potential PET-MAD began 18 scans and 40 guesses with the bonds half made, and refined the lowest, which it also tried at 24 other places. Another learned potential climbed from 32 copies of the lowest tops. DFT tried 3 of the lowest paths, and a lower one may exist. Moves between sites and conformers are taken to be faster than the step. One calculator jumped between all these structures, which is the likely cause of any warning on its trajectory's energy.", "known_errors": ["Against 15 barriers of small molecules on Ru, Rh, Ir and NiAl, derived from measurements (three are those of functionals that match molecular beams, one of them RPBE), the mean absolute error was 0.41 eV (46% of the mean size) in rev-vdW-DF2, 0.50 (55%) in r²SCAN+rVV10, 0.35 (39%) in optB88-vdW and 0.16 (18%) in RPBE. On average rev-vdW-DF2 put the 7 from the gas 0.56 eV (77%) too low, the 5 splittings on the surface 0.29 eV (31%) too low and the 3 recombinations 0.28 eV (22%) too high. In rev-vdW-DF2, 29 differences between them of over 0.2 eV (0.87 on average) were 58% off, and 86% had the right sign. So rev-vdW-DF2 missed our pass mark (0.2 eV and 25%, with differences under 50% off and 85% right in sign). RPBE met it. Trends between faces are barely tested. No measured case had a halogen, a precursor or a large ligand, or was on Mo or a silicide.", "A random 162 steps were searched again on PET-MAD alone, about three times as hard and from another seed. In rev-vdW-DF2 its top was over 0.1 eV lower (about 14% of a typical barrier) in 24, and that much higher in 11. Only 10 of the lower ones were converged saddles that lead to the products, and those were at most 0.5 eV lower.", "As a test of the program alone, VASP made r²SCAN+rVV10 single points on the same structures for 1099 steps of smaller fragments without spin. Its barriers differed from our DFT code's by a mean 0.004 eV (0.6% of their mean size), and by at most 0.03."], "outcome": "The top is a saddle that was converged on DFT's forces, with a negative curvature along its mode. DFT relaxations from its two sides gave the structures before and after it. Those could stop at 0.05 eV/Å, so either may be a shelf and no true minimum. It's the highest point of a path of several stages, not all of which DFT followed.", "top_above_the_reactants_eV": {"rev-vdW-DF2": 1.85, "r²SCAN+rVV10": 2.14, "optB88-vdW": 1.79, "RPBE": 1.8, "range": "0.35 eV, 18% of their mean size (0.35 eV without RPBE)"}, "reaction_energy_eV": {"rev-vdW-DF2": -0.02, "r²SCAN+rVV10": 0.05, "optB88-vdW": -0.05, "RPBE": -0.13, "range": "0.18 eV, of values near zero (0.10 eV without RPBE)", "signs": "differ"}, "rates": {"about": "By transition-state theory, at kT/h over the highest in free energy of the top and the two sides, with no tunnelling, diffusion or count of equivalent paths. Where two fragments meet, a constant is per site, and is to be multiplied by both coverages. The adsorbate's atoms vibrate harmonically on a rigid slab, with imaginary modes and those under 50 cm⁻¹ raised to that, which understates the entropy of what is loosely bound.", "°C": [200, 300, 400], "forward": {"rev-vdW-DF2_zero_point_change_to_the_top_eV": -0.11, "rev-vdW-DF2_prefactor_over_the_top_at_300_°C_per_s": "5.6e+13", "log10_rate_constant_per_s": {"rev-vdW-DF2": [-4.8, -1.5, 0.8], "r²SCAN+rVV10": [-8.0, -4.1, -1.4], "optB88-vdW": [-4.2, -1.0, 1.3], "RPBE": [-4.3, -1.1, 1.2], "range": [3.8, 3.1, 2.7], "range_without_RPBE": [3.8, 3.1, 2.7]}}, "backward": {"rev-vdW-DF2_zero_point_change_to_the_top_eV": -0.25, "rev-vdW-DF2_prefactor_over_the_top_at_300_°C_per_s": "1.1e+13", "log10_rate_constant_per_s": {"rev-vdW-DF2": [-4.4, -1.2, 1.0], "r²SCAN+rVV10": [-6.7, -3.2, -0.7], "optB88-vdW": [-4.1, -1.0, 1.1], "RPBE": [-5.1, -1.8, 0.5], "range": [2.6, 2.2, 1.8], "range_without_RPBE": [2.6, 2.2, 1.8]}}}, "in_rev-vdW-DF2": {"apart": {"SiN(CH3)2*": "N to 1 Si; Si to 3 Ni and 3 Si", "H*": "H to 1 Si", "HN(CH3)2*": "N to 1 Si", "Si*": "Si to 2 Ni and 3 Si"}, "along_the_path": {"before": {"eV_against_the_top_on_the_structures_mesh": -0.61, "parting_N5–Si10_Å": 1.73, "forming_N5–H11_Å": 3.01, "bonded": "Si to 1 Ni and 3 Si; H to 1 Ni and 1 Si"}, "top": {"eV_against_the_top_on_the_structures_mesh": 0.0, "parting_N5–Si10_Å": 1.82, "forming_N5–H11_Å": 1.58, "bonded": "Si to 1 Ni and 3 Si; H to 1 Ni"}, "after": {"eV_against_the_top_on_the_structures_mesh": -0.73, "parting_N5–Si10_Å": 2.06, "forming_N5–H11_Å": 1.04, "bonded": "Si to 1 Ni and 3 Si"}}, "at_the_top": {"bonds_to_the_slab_Å": {"Si10–Si(s)": [2.34, 2.35, 2.56], "Si10–Ni(s)": [2.49], "H11–Ni(s)": [1.68]}, "own_bonds_Å": {"C1–N5": 1.47, "N5–C6": 1.47, "N5–Si10": 1.82}, "bader_charge_e": 0.18, "bader_charges_e": {"C1": 0.31, "N5": -1.3, "C6": 0.3, "Si10": 0.69}, "work_function_eV": {"clean": 4.92, "with_it": 4.1}, "d_band_centre_of_the_bonded_atoms_when_clean_eV": -2.1, "largest_move_of_a_slab_atom_Å": 0.26, "wavenumbers_cm-1": "738i 55 106 116 161 170 176 207 210 349 368 440 636 739 833 899 1027 1066 1121 1129 1218 1384 1411 1420 1430 1435 1449 2914 2917 2975 2979 3006 3009", "structure_Å": "C1 0.00 0.00 3.05; H2 0.43 -0.83 2.48; H3 0.65 0.21 3.92; H4 -1.00 -0.30 3.41; N5 -0.15 1.18 2.19; C6 -0.75 2.32 2.89; H7 -1.76 2.05 3.23; H8 -0.14 2.60 3.77; H9 -0.82 3.18 2.22; Si10 1.19 1.50 0.99; H11 -1.18 0.73 1.07; Ni(s) 1.50 1.28 -1.47; Si(s) -0.59 2.20 -0.71; Si(s) 2.59 3.04 -0.10; Si(s) 2.36 -0.31 0.08; Ni(s) -2.29 0.57 -0.17"}}, "run_times": ["a search for a fragment's poses with the learned potential PET-MAD (100 atoms): 706 s on 16 vCPUs (AMD EPYC).", "a search for a step's saddles with the learned potential PET-MAD (101 atoms): 2,516 s on 16 vCPUs (AMD EPYC).", "rev-vdW-DF2 search for a saddle and its ends in our DFT code, with the learned potential PET-MAD choosing the steps, 2 runs (101 atoms): 579 to 883 s each on 16 vCPUs (AMD EPYC).", "rev-vdW-DF2 relaxation of a slab in our DFT code (90 atoms): 40 s on 16 vCPUs (AMD EPYC).", "rev-vdW-DF2 single point on a slab in our DFT code, with a search for lower electronic states, 3 runs (90 to 101 atoms): 27 to 436 s each on 16 vCPUs (AMD EPYC).", "r²SCAN+rVV10 single point on a slab in our DFT code, with a search for lower electronic states, 2 runs (90 to 101 atoms): 126 to 213 s each on 16 vCPUs (AMD EPYC).", "optB88-vdW single point on a slab in our DFT code, with a search for lower electronic states, 2 runs (90 to 101 atoms): 44 to 75 s each on 16 vCPUs (AMD EPYC).", "RPBE single point on a slab in our DFT code, with a search for lower electronic states, 2 runs (90 to 101 atoms): 29 to 73 s each on 16 vCPUs (AMD EPYC).", "searches for saddles and their ends with a learned potential, and not DFT (101 atoms): 29 s on one shared H100.", "rev-vdW-DF2 force constants of an adsorbate by finite differences in our DFT code, 2 runs (101 atoms): 794 to 844 s each on 16 vCPUs (AMD EPYC)."]}